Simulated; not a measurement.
{"series": "Ions by the loss of X from RuFX, in the gas", "what_changes": "the ligand X", "about": "These values are gathered from the members' own records, and the series may have further members that aren't given here. A pair of members is compared in the methods that have both. The methods disagree on it if two put it in opposite orders, each by more than any stated margin, and it's otherwise too close to tell if one is within that margin. Signs are counted likewise. A percentage is null where the mean size is within the margin. Agreement between methods doesn't show that they're right.", "quantities": [{"quantity": "the threshold at 0 K of dissociative attachment, with the electron on what is lost, in eV", "methods_and_checks": ["A threshold is the least energy that an electron has to bring for the parts at rest, with no barrier or resonance calculated, and a negative one means that the step gives out energy. Single points in PySCF, in a triple-zeta basis with diffuse functions (quadruple zeta for CCSD(T)), on ωB97X-D3(BJ) structures, with a shared spin–orbit shift and, unless the value is vertical, zero-point energy. A member may never have been made. Each ion has the lowest form that any start reached. Other isomers weren't searched for, and may lie lower. Thresholds of attachment aren't checked against measurements."], "members": [{"member": "e⁻ + RuHF → RuF + H⁻ (X = H)", "note": "ωB97M-V is 0.35 eV from CCSD(T) for this value, so the main value is unsure. The triplet of RuHF lies too close to its quintet to be sure of its spin.", "ωB97M-V": 1.79, "PBE0-D3(BJ)": 2.09, "r²SCAN-D4": 2.18, "B2GP-PLYP-D3(BJ)": 2.12, "CCSD(T)": 2.14}, {"member": "e⁻ + RuMeF → RuF + CH3⁻ (X = Me)", "ωB97M-V": 2.28, "PBE0-D3(BJ)": 2.6, "r²SCAN-D4": 2.68, "B2GP-PLYP-D3(BJ)": 2.52, "CCSD(T)": 2.6}, {"member": "e⁻ + RuF2 → RuF + F⁻ (X = F)", "ωB97M-V": 1.7, "PBE0-D3(BJ)": 1.93, "r²SCAN-D4": 2.15, "B2GP-PLYP-D3(BJ)": 1.83, "CCSD(T)": 2.0}, {"member": "e⁻ + RuFCl → RuF + Cl⁻ (X = Cl)", "ωB97M-V": 0.52, "PBE0-D3(BJ)": 0.79, "r²SCAN-D4": 0.93, "B2GP-PLYP-D3(BJ)": 0.73, "CCSD(T)": 0.84}, {"member": "e⁻ + RuF(NH2) → RuF + NH2⁻ (X = NH2, amido)", "ωB97M-V": 2.53, "PBE0-D3(BJ)": 2.83, "r²SCAN-D4": 2.94, "B2GP-PLYP-D3(BJ)": 2.72, "CCSD(T)": 2.78}, {"member": "e⁻ + RuF(OH) → RuF + OH⁻ (X = OH, hydroxo)", "ωB97M-V": 2.23, "PBE0-D3(BJ)": 2.49, "r²SCAN-D4": 2.66, "B2GP-PLYP-D3(BJ)": 2.38, "CCSD(T)": 2.48}], "agreement": {"margin": 0.05, "all methods": {"on_each_member's_sign": {"agree": 6, "disagree": 0}, "on_each_pair's_order": {"agree": 13, "disagree": 0, "too_close_to_tell": 2}}, "PBE0-D3(BJ) against ωB97M-V": {"on_each_member's_sign": {"agree": 6, "disagree": 0}, "on_each_pair's_order": {"agree": 14, "disagree": 0, "too_close_to_tell": 1}, "mean_difference": 0.28, "mean_absolute_difference_as_percent_of_the_mean_size": 15.2, "mean_absolute_difference_in_changes_between_members_as_percent_of_their_mean_size": 4.9}, "r²SCAN-D4 against ωB97M-V": {"on_each_member's_sign": {"agree": 6, "disagree": 0}, "on_each_pair's_order": {"agree": 13, "disagree": 0, "too_close_to_tell": 2}, "mean_difference": 0.415, "mean_absolute_difference_as_percent_of_the_mean_size": 22.5, "mean_absolute_difference_in_changes_between_members_as_percent_of_their_mean_size": 3.2}, "B2GP-PLYP-D3(BJ) against ωB97M-V": {"on_each_member's_sign": {"agree": 6, "disagree": 0}, "on_each_pair's_order": {"agree": 14, "disagree": 0, "too_close_to_tell": 1}, "mean_difference": 0.208, "mean_absolute_difference_as_percent_of_the_mean_size": 11.3, "mean_absolute_difference_in_changes_between_members_as_percent_of_their_mean_size": 10.5}, "CCSD(T) against ωB97M-V": {"on_each_member's_sign": {"agree": 6, "disagree": 0}, "on_each_pair's_order": {"agree": 14, "disagree": 0, "too_close_to_tell": 1}, "mean_difference": 0.298, "mean_absolute_difference_as_percent_of_the_mean_size": 16.2, "mean_absolute_difference_in_changes_between_members_as_percent_of_their_mean_size": 6.0}}}, {"quantity": "the threshold at 0 K of dissociative ionisation, in eV", "methods_and_checks": ["A threshold is the least energy that an electron has to bring for the parts at rest, with no barrier or resonance calculated, and a negative one means that the step gives out energy. Single points in PySCF, in a triple-zeta basis with diffuse functions (quadruple zeta for CCSD(T)), on ωB97X-D3(BJ) structures, with a shared spin–orbit shift and, unless the value is vertical, zero-point energy. A member may never have been made. Each ion has the lowest form that any start reached. Other isomers weren't searched for, and may lie lower. The check that follows covers only the members that are marked as within it. On 16 measured thresholds of dissociative ionisation (of halomethanes, three hydrides and three carbonyls), ωB97M-V is off by a mean of 0.25 eV (2.1%), which passes the limit of 3% that was set beforehand, as do its trends."], "members": [{"member": "e⁻ + RuHF → RuF⁺ + H + 2 e⁻ (X = H)", "note": "The triplet of RuHF lies too close to its quintet to be sure of its spin.", "ωB97M-V": 10.87, "PBE0-D3(BJ)": 10.88, "r²SCAN-D4": 11.02, "B2GP-PLYP-D3(BJ)": 10.84, "CCSD(T)": 11.0}, {"member": "e⁻ + RuMeF → RuF⁺ + CH3 + 2 e⁻ (X = Me)", "ωB97M-V": 10.65, "PBE0-D3(BJ)": 10.74, "r²SCAN-D4": 10.71, "B2GP-PLYP-D3(BJ)": 10.68, "CCSD(T)": 10.79}, {"member": "e⁻ + RuF2 → RuF⁺ + F + 2 e⁻ (X = F)", "ωB97M-V": 13.35, "PBE0-D3(BJ)": 13.36, "r²SCAN-D4": 13.6, "B2GP-PLYP-D3(BJ)": 13.4, "CCSD(T)": 13.48}, {"member": "e⁻ + RuFCl → RuF⁺ + Cl + 2 e⁻ (X = Cl)", "ωB97M-V": 12.43, "PBE0-D3(BJ)": 12.52, "r²SCAN-D4": 12.66, "B2GP-PLYP-D3(BJ)": 12.44, "CCSD(T)": 12.5}, {"member": "e⁻ + RuF(NH2) → RuF⁺ + NH2 + 2 e⁻ (X = NH2, amido)", "ωB97M-V": 11.52, "PBE0-D3(BJ)": 11.58, "r²SCAN-D4": 11.63, "B2GP-PLYP-D3(BJ)": 11.57, "CCSD(T)": 11.64}, {"member": "e⁻ + RuF(OH) → RuF⁺ + OH + 2 e⁻ (X = OH, hydroxo)", "ωB97M-V": 12.25, "PBE0-D3(BJ)": 12.28, "r²SCAN-D4": 12.43, "B2GP-PLYP-D3(BJ)": 12.32, "CCSD(T)": 12.4}], "agreement": {"margin": 0.05, "all methods": {"on_each_member's_sign": {"agree": 6, "disagree": 0}, "on_each_pair's_order": {"agree": 15, "disagree": 0}}, "PBE0-D3(BJ) against ωB97M-V": {"on_each_member's_sign": {"agree": 6, "disagree": 0}, "on_each_pair's_order": {"agree": 15, "disagree": 0}, "mean_difference": 0.0483, "mean_absolute_difference_as_percent_of_the_mean_size": 0.4, "mean_absolute_difference_in_changes_between_members_as_percent_of_their_mean_size": 3.5}, "r²SCAN-D4 against ωB97M-V": {"on_each_member's_sign": {"agree": 6, "disagree": 0}, "on_each_pair's_order": {"agree": 15, "disagree": 0}, "mean_difference": 0.163, "mean_absolute_difference_as_percent_of_the_mean_size": 1.4, "mean_absolute_difference_in_changes_between_members_as_percent_of_their_mean_size": 7.1}, "B2GP-PLYP-D3(BJ) against ωB97M-V": {"on_each_member's_sign": {"agree": 6, "disagree": 0}, "on_each_pair's_order": {"agree": 15, "disagree": 0}, "mean_difference": 0.03, "mean_absolute_difference_as_percent_of_the_mean_size": 0.3, "mean_absolute_difference_in_changes_between_members_as_percent_of_their_mean_size": 3.4}, "CCSD(T) against ωB97M-V": {"on_each_member's_sign": {"agree": 6, "disagree": 0}, "on_each_pair's_order": {"agree": 15, "disagree": 0}, "mean_difference": 0.123, "mean_absolute_difference_as_percent_of_the_mean_size": 1.0, "mean_absolute_difference_in_changes_between_members_as_percent_of_their_mean_size": 2.4}}}, {"quantity": "the threshold at 0 K of dissociative attachment, with the electron on what remains, in eV", "methods_and_checks": ["A threshold is the least energy that an electron has to bring for the parts at rest, with no barrier or resonance calculated, and a negative one means that the step gives out energy. Single points in PySCF, in a triple-zeta basis with diffuse functions (quadruple zeta for CCSD(T)), on ωB97X-D3(BJ) structures, with a shared spin–orbit shift and, unless the value is vertical, zero-point energy. A member may never have been made. Each ion has the lowest form that any start reached. Other isomers weren't searched for, and may lie lower. Thresholds of attachment aren't checked against measurements."], "members": [{"member": "e⁻ + RuHF → RuF⁻ + H (X = H)", "note": "The triplet of RuHF lies too close to its quintet to be sure of its spin.", "ωB97M-V": 1.42, "PBE0-D3(BJ)": 1.42, "r²SCAN-D4": 1.41, "B2GP-PLYP-D3(BJ)": 1.31, "CCSD(T)": 1.3}, {"member": "e⁻ + RuMeF → RuF⁻ + CH3 (X = Me)", "ωB97M-V": 1.21, "PBE0-D3(BJ)": 1.28, "r²SCAN-D4": 1.1, "B2GP-PLYP-D3(BJ)": 1.15, "CCSD(T)": 1.08}, {"member": "e⁻ + RuF2 → RuF⁻ + F (X = F)", "ωB97M-V": 3.91, "PBE0-D3(BJ)": 3.9, "r²SCAN-D4": 3.99, "B2GP-PLYP-D3(BJ)": 3.86, "CCSD(T)": 3.77}, {"member": "e⁻ + RuFCl → RuF⁻ + Cl (X = Cl)", "ωB97M-V": 2.98, "PBE0-D3(BJ)": 3.06, "r²SCAN-D4": 3.05, "B2GP-PLYP-D3(BJ)": 2.91, "CCSD(T)": 2.8}, {"member": "e⁻ + RuF(NH2) → RuF⁻ + NH2 (X = NH2, amido)", "ωB97M-V": 2.07, "PBE0-D3(BJ)": 2.12, "r²SCAN-D4": 2.02, "B2GP-PLYP-D3(BJ)": 2.04, "CCSD(T)": 1.94}, {"member": "e⁻ + RuF(OH) → RuF⁻ + OH (X = OH, hydroxo)", "ωB97M-V": 2.8, "PBE0-D3(BJ)": 2.82, "r²SCAN-D4": 2.82, "B2GP-PLYP-D3(BJ)": 2.79, "CCSD(T)": 2.7}], "agreement": {"margin": 0.05, "all methods": {"on_each_member's_sign": {"agree": 6, "disagree": 0}, "on_each_pair's_order": {"agree": 15, "disagree": 0}}, "PBE0-D3(BJ) against ωB97M-V": {"on_each_member's_sign": {"agree": 6, "disagree": 0}, "on_each_pair's_order": {"agree": 15, "disagree": 0}, "mean_difference": 0.035, "mean_absolute_difference_as_percent_of_the_mean_size": 1.6, "mean_absolute_difference_in_changes_between_members_as_percent_of_their_mean_size": 3.6}, "r²SCAN-D4 against ωB97M-V": {"on_each_member's_sign": {"agree": 6, "disagree": 0}, "on_each_pair's_order": {"agree": 15, "disagree": 0}, "mean_difference": 0.0, "mean_absolute_difference_as_percent_of_the_mean_size": 2.4, "mean_absolute_difference_in_changes_between_members_as_percent_of_their_mean_size": 7.1}, "B2GP-PLYP-D3(BJ) against ωB97M-V": {"on_each_member's_sign": {"agree": 6, "disagree": 0}, "on_each_pair's_order": {"agree": 15, "disagree": 0}, "mean_difference": -0.055, "mean_absolute_difference_as_percent_of_the_mean_size": 2.3, "mean_absolute_difference_in_changes_between_members_as_percent_of_their_mean_size": 3.3}, "CCSD(T) against ωB97M-V": {"on_each_member's_sign": {"agree": 6, "disagree": 0}, "on_each_pair's_order": {"agree": 15, "disagree": 0}, "mean_difference": -0.133, "mean_absolute_difference_as_percent_of_the_mean_size": 5.6, "mean_absolute_difference_in_changes_between_members_as_percent_of_their_mean_size": 2.4}}}]}